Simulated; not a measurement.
{"formula": "YPSe3S", "space_group": "P-1", "property": "point defect", "of": {"defect": "interstitial S"}, "method": {"name": "HSE06 supercell at one k-point, with the atoms held where r²SCAN+rVV10 left them after a search in PBEsol, and corrected for its size", "program": "VASP 6.6.1, with our DFT code for the band gap and the permittivities, and pydefect 0.10.1 for the correction"}, "notes": ["Charges from +2 to −2 were calculated, in a supercell of 48 atoms whose images lie 11.0 Å apart. There, at one mean-value k-point, away from Γ, VASP relaxed 16 defect structures with PBEsol, and then, with r²SCAN+rVV10, the best at each charge that the defect held. A relaxation stops, often at its first step in the second functional, once it is predicted to gain under 4 meV more in the first or 8 meV in the second, and that gain is counted. One that runs out of steps may have up to 50 meV left. The size correction (after Kumagai and Oba) uses a static permittivity of 5.5 to 10.8 by axis.", "Only its likeliest places were calculated, so a lower one may have been missed. Only the nearest neighbours are listed, so longer bonds may be left out.", "The remaining notes are on the crystal's structure and ground state.", "The gap in r²SCAN+rVV10 is typically 20 to 30% too narrow, by our tests."], "caution": "Some of these results are doubtful; see the notes after them.", "structure": {"cell": {"a": 6.664, "b": 6.819, "c": 7.162, "alpha": 84.92, "beta": 88.39, "gamma": 80.21}, "sites": [["Y", "2i", 0.2122, 0.1963, 0.0662], ["P", "2i", 0.3076, 0.7704, 0.7986], ["Se", "2i", 0.0753, 0.0421, 0.7341], ["Se", "2i", 0.1225, 0.533, 0.7679], ["Se", "2i", 0.4276, 0.2614, 0.3846], ["S", "2i", 0.3949, 0.7772, 0.0727]], "relaxed_in": "r²SCAN+rVV10", "starting_structure": "a calculated one from the Open Quantum Materials Database"}, "values": {"host_band_gap_eV": 2.15, "stable_charges": [2, 0], "transition_levels": [{"charges": "+2/0", "above_valence_band_eV": 0.14, "below_conduction_band_eV": 2.01}]}, "ground_state": {"method": "r²SCAN+rVV10", "program": "our DFT code", "energy_above_hull_meV_per_atom": 15, "magnetic_order": "none"}, "notes_on_the_results": {"notes": ["VASP then ran HSE06 on three of the defect's structures and on the perfect cell, with the atoms held. Those are the states that were stable in r²SCAN or might become so, and the hybrid hasn't tested any other charge. The valence-band top is the perfect cell's highest level, moved by r²SCAN's step from its k-point to the true top, and the gap of 2.1 eV is HSE06's by our DFT code.", "As the Fermi level rises through the gap, the defect's charge goes from +2 to 0. (+2/0) lies 0.14 eV above the valence-band top and 2.01 eV below the conduction-band bottom. It takes more than one electron at once (negative U), and there the charge +1 lies 0.11 eV higher. No negative state was found to be stable in the gap.", "Counting from the valence-band top, the study from r²SCAN+rVV10's energies, in the same gap, has (+2/0) at 0.19 eV.", "At a charge of 0, it has 1 S at 2.03 Å and 1 P at 2.10 Å, and one S atom has moved 0.8 Å away from it. At a charge of +2, it has 1 S at 2.07 Å and 1 Se at 2.56 Å.", "That near the valence-band top, and at so high a charge, (+2/0) may not lie in the gap at all, given the error of the correction for the cell's size.", "In the study in r²SCAN, the last hole at a charge of +2 is bound hardly more deeply, if at all, than one that traps itself in the perfect crystal, which gains 0.25 eV with its self-interaction avoided. So it may belong or pass to the host, and that charge may not be stable.", "The remaining notes are on the crystal's structure and ground state.", "Another structure of this formula, one from OQMD in space group P-1 too but with its atoms arranged differently, lies 13 meV per atom below the crystal."], "on_the_method": {"known_error": "This sort of defect wasn't checked systematically, but donors' levels deeper than 0.1 eV were 0.3 eV from measured ones on average, and anion vacancies' 0.5 eV."}}, "run_times": {"this_property": ["Our DFT code, r²SCAN single point (12 atoms, 36 k-points): 11 s on 4 vCPUs (AMD EPYC).", "Our DFT code, r²SCAN single point (12 atoms, 140 k-points): 12 s on 16 vCPUs (AMD EPYC).", "Our DFT code, r²SCAN single point with band energies, 2 runs (12 atoms, 36 k-points): 9 s (bands at 66 k-points) and 17 s (bands at 126 k-points) on 16 vCPUs (AMD EPYC).", "Our DFT code, r²SCAN single point with band energies, 3 runs (12 atoms): from 16 s (60 k-points, bands at 4 k-points) to 18 s (36 k-points, bands at 15 k-points) on 4 vCPUs (AMD EPYC), summing to 51 s.", "Our DFT code, HSE06 single point with band energies (12 atoms, 36 k-points, bands at 5 k-points): 3.5 min on 16 vCPUs (AMD EPYC).", "Our DFT code, r²SCAN DFPT Γ-point phonons, permittivity and Born charges with their ground state (12 atoms, 48 k-points, further k-points of its own for the field's response): 71 s on 16 vCPUs (Intel Xeon).", "pydefect, finite-size charge corrections, 16 runs: 3 s each on 4 vCPUs (AMD EPYC), summing to 48 s.", "Its runs, timed or not, include those on the perfect crystal, and the semilocal search for the defect's structures."]}}